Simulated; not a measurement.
{"formula": "C28H24O4S4", "space_group": "P-1", "property": "band gap", "method": {"name": "HSE06, without phonons or spin–orbit coupling, but for the values that name the coupling", "program": "dft", "known_error": ""}, "notes": ["HSE06's band edges were sought on its k-mesh, at points where the ground state's bands lie at or near their edges, and where its own levels pointed to a narrower gap. So a place that symmetry doesn't fix is usually taken from those bands, and is only rough.", "Coordinates of k are in the reciprocal axes of the conventional cell."], "structure": {"cell": {"a": 8.851, "b": 8.815, "c": 9.764, "alpha": 65.81, "beta": 74.03, "gamma": 63.38}, "sites": [["C", "2i", 0.0247, 0.2083, 0.2498], ["C", "2i", 0.0455, 0.2735, 0.0932], ["C", "2i", 0.0654, 0.7165, 0.991], ["C", "2i", 0.1104, 0.8448, 0.675], ["C", "2i", 0.1583, 0.5893, 0.4165], ["C", "2i", 0.1749, 0.5473, 0.2885], ["C", "2i", 0.2049, 0.7652, 0.9154], ["C", "2i", 0.2258, 0.8297, 0.7573], ["C", "2i", 0.2817, 0.887, 0.0505], ["C", "2i", 0.281, 0.4883, 0.5165], ["C", "2i", 0.3191, 0.4033, 0.2581], ["C", "2i", 0.4215, 0.8322, 0.1414], ["C", "2i", 0.4201, 0.3421, 0.4898], ["C", "2i", 0.4393, 0.2985, 0.3625], ["H", "2i", 0.0467, 0.7023, 0.4367], ["H", "2i", 0.1133, 0.2015, 0.3121], ["H", "2i", 0.1489, 0.3185, 0.0346], ["H", "2i", 0.1307, 0.8949, 0.5527], ["H", "2i", 0.1584, 0.9061, 0.1196], ["H", "2i", 0.2709, 1.0102, 0.9537], ["H", "2i", 0.2666, 0.5223, 0.6153], ["H", "2i", 0.393, 0.9361, 0.1887], ["H", "2i", 0.4328, 0.7056, 0.2336], ["H", "2i", 0.4557, 0.2996, 0.1072], ["H", "2i", 0.4563, 0.1848, 0.9288], ["H", "2i", 0.4851, 0.7417, 0.4318], ["O", "2i", 0.3247, 0.7431, 0.9931], ["O", "2i", 0.3352, 0.3689, 0.1319], ["S", "2i", -0.0021, 0.6639, 0.186], ["S", "2i", 0.3949, 0.9035, 0.6588]], "relaxed_in": "r²SCAN+rVV10", "starting_structure": "a measured one from the Crystallography Open Database"}, "values": {"band_gap_eV": 3.9, "gap_type": "indirect, but nearly direct", "valence_top_at": "zone-boundary point k = (0, 0.5, 0.5)", "conduction_bottom_at": "near k = (0, 0.13, 0.38)", "least_direct_gap_eV": 3.92, "least_direct_gap_at": "near k = (0.07, 0.27, 0.43)", "band_gap_with_spin_orbit_eV": 3.9}, "ground_state": {"method": "r²SCAN+rVV10", "program": "dft", "energy_above_hull_meV_per_atom": 205, "band_gap_eV": 3.17, "magnetic_order": "none"}, "notes_on_the_results": {"notes": ["At their nearest, the two edges' k-points lie 0.29 Å⁻¹ apart.", "Spin–orbit coupling doesn't change the gap in r²SCAN on this structure, and so is taken not to change HSE06's.", "The remaining notes are on the crystal's structure and ground state.", "Its volume ends 7% smaller than in the measured structure from which it began. The calculation leaves out thermal and zero-point expansion."]}, "run_times": {"this_property": ["HSE06 single point with band energies (60 atoms, 12 k-points, bands at 9 k-points): 36 s on 32 vCPUs (Intel Xeon).", "r²SCAN single point, 2 runs (60 atoms): 5 s (18 k-points) and 14 s (80 k-points) on 16 vCPUs (AMD EPYC).", "r²SCAN single point with band energies, 2 runs (60 atoms, 18 k-points): 7 s (bands at 24 k-points) and 18 s (bands at 97 k-points) on 16 vCPUs (AMD EPYC).", "r²SCAN+SOC single point with band energies (60 atoms, 18 k-points, with a search for the band edges over many further k-points): 38 s on 16 vCPUs (Intel Xeon).", "Together these used 41 vCPU-minutes.", "Of these, the runs added for a study of the band edges with spin–orbit coupling (methods run: r²SCAN, r²SCAN+SOC) used 22 vCPU-minutes.", "A calculation may also rest on runs that weren't added for it."]}}